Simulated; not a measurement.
{"formula": "LiLaPH", "space_group": "P4/nmm", "property": "spin–orbit splittings at the band edges", "method": {"name": "r²SCAN with spin–orbit coupling", "program": "dft", "known_error": "In our tests on 11 semiconductors with no atom heavier than tellurium, r²SCAN's split-off energies were typically 5% under the measured ones (in Carrier and Wei, arXiv:cond-mat/0403409), while its gaps are usually too narrow, and its spin splittings have had only one test against measurement (Sakano et al., arXiv:1205.3005)."}, "notes": ["The bands, and so the gap, were made self-consistent with spin–orbit coupling, with no atom moved.", "The crystal has an inversion, which with time reversal keeps every level twofold, so no band's spins are split."], "structure": {"origin_choice": 2, "cell": {"a": 4.02, "c": 8.36}, "sites": [["Li", "2a", 0.75, 0.25, 0], ["La", "2c", 0.25, 0.25, 0.3281], ["P", "2c", 0.25, 0.25, 0.8111], ["H", "2b", 0.75, 0.25, 0.5]], "relaxed_in": "r²SCAN", "starting_structure": "a calculated one from the Alexandria database"}, "values": {"r²SCAN_gap_without_the_coupling_eV": 0.77, "r²SCAN_gap_with_the_coupling_eV": 0.77, "valence_top_at": "Z", "conduction_bottom_at": "Γ", "valence_split_off_energy_eV": 0.099, "valence_spin_splitting_meV": 0, "valence_spin_splitting_coefficient_α_eV_Å": 0, "conduction_spin_splitting_meV": 0, "conduction_spin_splitting_coefficient_α_eV_Å": 0}, "ground_state": {"method": "r²SCAN", "program": "dft", "energy_above_hull_meV_per_atom": 5, "magnetic_order": "none"}, "notes_on_the_results": {"notes": ["Without the coupling, the valence edge at Z has three levels within 192 meV. With it, the second pair of levels there lies 155 meV lower than the first, and the third 235 meV lower. That fits one threefold level which the crystal field has split, with a split-off energy of 99 meV, though the levels' orbitals weren't examined.", "Without the coupling, the conduction edge isn't a threefold level that lies clear of the other bands, so it gets no split-off energy.", "The remaining notes are on the crystal's structure and ground state.", "At its size, the gap in r²SCAN is typically 20 to 40% too narrow, by our tests, and can be under half the real one."]}, "run_times": {"this_property": ["r²SCAN+SOC single point with band energies (8 atoms, 100 k-points, with a search for the band edges over many further k-points): 7 s on 16 vCPUs (Intel Xeon)."]}}